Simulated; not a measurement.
{"formula": "Na5Ce3Se8", "space_group": "R-3m", "property": "orbital make-up of the electronic states", "method": {"name": "r²SCAN+rVV10, with Löwdin's projections of the states", "program": "our DFT code", "known_error": "In our tests on 61 crystals, our DFT code and VASP agreed within 0.05 eV on a centre and 1 point on a share nine times in ten, but another choice of orbitals often changes a share by 10 to 60% of itself, and typically moves a centre by 0.1 eV, or by 0.3 for an early metal's d and 0.7 for a metal's p."}, "notes": ["Our DFT code projects the states on free atoms' orbitals, made orthogonal by Löwdin's method, and our own script averages over energy, so counts and shares are approximate.", "A shell's centre is the mean energy of the middle 80% of its filled states, over all its element's atoms, and its marks are the means around their 10% and 90% points. Its count includes its share of the bonds, so a formally empty shell has one too.", "Energies are from the Fermi level, and states are counted down to −12 eV, or −17 for Ce 5d and Se 4p. A shell may have gaps between its marks, so its centre is a mean and needn't be a level. Weight in a distant band can pull a mark far out, and the centre too.", "Densities of states are of both spins, and are converged to about 5%, except beside narrow peaks and in dips. Those at the Fermi level are averaged over about 0.1 eV, so beside a steep edge they take in its tail.", "Most metals' empty p shells aren't projected on, so their neighbours' counts and shares take in part of that weight.", "The d shell of Ce is wide enough to take in part of the neighbours' states, so its weight in the filled states and at the Fermi level can be too high.", "These states are calculated without spin–orbit coupling, which would split Ce 4f and Se 4p.", "The remaining notes are on the crystal's structure and ground state.", "r²SCAN leaves the 4f electron of trivalent Ce at the Fermi level, which can make an insulator a metal. A partly filled 4f shell has several states in r²SCAN, and a calculation can end in one that is up to 0.1 eV per atom above the lowest.", "r²SCAN+rVV10 can give a metal moments that are too large, or that the real one lacks, and can choose the wrong order."], "caution": "The crystal's structure or ground state is in some doubt; see the notes after the results.", "structure": {"cell": {"a": 8.441, "c": 20.347}, "sites": [["Na", "3a", 0, 0, 0], ["Na", "3b", 0, 0, 0.5], ["Na", "9d", 0.5, 0, 0.5], ["Ce", "9e", 0.5, 0, 0], ["Se", "6c", 0, 0, 0.2533], ["Se", "18h", 0.1609, 0.8391, 0.589]], "relaxed_in": "r²SCAN+rVV10", "starting_structure": "a calculated one from the Alexandria database"}, "values": {"filled_shells": {"Ce 5d": {"electrons_per_atom": 2.0, "centre_eV": null, "lower_mark_eV": null, "upper_mark_eV": -1.7}, "Ce 4f": {"electrons_per_atom": 1.1, "centre_eV": -0.94, "lower_mark_eV": -2.1, "upper_mark_eV": 0.0}, "Se 4p": {"electrons_per_atom": 4.7, "centre_eV": -2.04, "lower_mark_eV": -3.2, "upper_mark_eV": -1.0}}, "states_at_the_fermi_level_per_eV_per_atom": 0.92, "mean_states_per_eV_per_atom_in_ranges_from_the_fermi_level": {"−1.5 to 0 eV": 0.62, "−0.3 to 0 eV": 0.21, "0 to 0.3 eV": 0.42, "0 to 1.5 eV": 1.71}, "shares_at_the_fermi_level_percent": {"Ce 4f": 99}, "states_at_the_fermi_level_per_eV_per_atom_of_its_element": {"Ce 5d": 0.006, "Ce 4f": 4.87, "Se 4p": 0.005}}, "ground_state": {"method": "r²SCAN+rVV10", "program": "our DFT code", "energy_above_hull_meV_per_atom": 15, "magnetic_order": "ferromagnetic", "kind_of_order_is_decided_in_this_method": false}, "notes_on_the_results": {"notes": ["Part of Ce 5d lies far down, among the s bands, which pull its lower mark down to −11.2 eV, and can pull its centre too, which comes out at −3.36 eV, so neither is given as a value.", "Within 1.5 eV of the Fermi level the density of states, per eV and atom and averaged over about 0.1 eV, is highest (4.95) at +0.90 eV. It stays above half of that from +0.78 to +1.18 eV. Unaveraged, it is under 0.002, as in a gap or a very light band, from about −0.68 to −0.07 eV.", "The remaining notes are on the crystal's structure and ground state.", "The magnetic order is undecided, since the lowest states are too close to rank with confidence."]}, "run_times": {"this_property": ["Our DFT code, r²SCAN+rVV10 single point with density of states (16 atoms, 5×5×5 k-mesh, 10×10×10 k-mesh for the density of states, spin-polarised): 4.2 min on 16 vCPUs (Intel Xeon)."]}}